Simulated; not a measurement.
{"formula": "RbTlAu2S2", "space_group": "Amm2", "property": "effective masses", "method": {"name": "r²SCAN+rVV10 without spin–orbit coupling or phonons, as the bare bands' conductivity masses, averaged over each edge's carriers at 300 K", "program": "The DFT code and BoltzTraP2 26.3.1", "known_error": "Without spin–orbit coupling, masses in compounds of Tl, Pb, Bi, Po or At can be far off, and in our tests on two lead chalcogenides were about four times the measured ones or more."}, "notes": ["A carrier's mass is the harmonic mean over directions.", "The distance to the next band is the least at one k-point, among the states within 0.1 eV of the edge.", "Spin–orbit coupling on its heavy atoms can change the masses markedly.", "Coordinates of k are in the reciprocal axes of the conventional cell.", "The remaining notes are on the crystal's structure and ground state.", "The gap in r²SCAN+rVV10 is typically 20 to 30% too narrow, by our tests.", "With spin–orbit coupling a gap in r²SCAN+rVV10 is usually too narrow, so it needn't be nearer the real one than the gap without."], "structure": {"cell": {"a": 6.385, "b": 6.419, "c": 8.065}, "sites": [["Rb", "2a", 0, 0, 0], ["Tl", "2b", 0.5, 0, 0.2778], ["Au", "4c", 0.2533, 0, 0.6129], ["S", "2a", 0, 0, 0.4067], ["S", "2b", 0.5, 0, 0.825]], "relaxed_in": "r²SCAN+rVV10", "starting_structure": "a calculated one from the Open Quantum Materials Database"}, "values": {"electron_mass_mₑ": 0.52, "electron_masses_by_direction_mₑ": {"along c": 0.27, "along a": 0.72, "along b": 1.5}, "electron_density_of_states_mass_mₑ": 1.1, "effective_density_of_conduction_states_at_300_K_per_cm3": 2.9e+19, "conduction_bottom_at": "zone-boundary point k = (0, 0.5, 0.5)", "distance_to_the_next_conduction_band_eV": 1.36, "hole_mass_mₑ": 1.2, "hole_masses_by_direction_mₑ": {"along b": 0.59, "along a": 1.6, "along c": 6.5}, "hole_density_of_states_mass_mₑ": 2.4, "effective_density_of_valence_states_at_300_K_per_cm3": 9.6e+19, "valence_top_at": "zone-boundary point k = (0, 0.5, 0.5)", "distance_to_the_next_valence_band_eV": 0.91}, "ground_state": {"method": "r²SCAN+rVV10", "program": "dft", "energy_above_hull_meV_per_atom": 19, "magnetic_order": "none"}, "run_times": {"this_property": ["r²SCAN+rVV10 single point with band energies (6 atoms, 60 k-points, bands at 60 k-points): 25 s on 4 vCPUs (Intel Xeon).", "r²SCAN+rVV10 single point with band energies, 5 runs (6 atoms, 60 k-points): from 8 s (bands at 262 k-points) to 20 s (bands at 257 k-points) on 16 vCPUs, summing to 60 s.", "BoltzTraP2, band interpolation and Boltzmann transport (6 atoms, 2 bands, 797 irreducible k-points): 25 s on 4 vCPUs (AMD EPYC).", "Together these used 19 vCPU-minutes."]}}